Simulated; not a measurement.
{"formula": "Sr2Ca2Bi2O", "space_group": "I4/mmm", "property": "lattice thermal conductivity", "of": {"temperature_K": 600}, "method": {"name": "the phonons' Boltzmann equation with three-phonon, four-phonon and isotope scattering, and wave-like tunnelling between branches, on forces from r²SCAN+rVV10", "program": "The DFT code, phono3py 4.13 and FourPhonon 1.3, with our own scripts for the force constants", "known_error": "In our tests near 300 K, some in PBEsol, crystals that were too anharmonic for this method or had imaginary modes came out at 0.3 to 4 times the measured value."}, "notes": ["The crystal is taken as perfectly ordered, and any mixing of its elements on one kind of site, as in a solid solution, would usually lower the conductivity, and greatly if their masses differ widely.", "Wavevectors q are in the reciprocal axes of the conventional cell.", "The vibrations are calculated without spin–orbit coupling, which can shift them with such heavy atoms.", "The remaining notes are on the crystal's structure and ground state.", "Without spin–orbit coupling, the gap in r²SCAN+rVV10 of a compound of Pb, Bi or Po can be far wider than the real one, as it is in PbTe and Bi₂Te₃.", "With spin–orbit coupling a gap in r²SCAN+rVV10 is usually too narrow, so it needn't be nearer the real one than the gap without."], "caution": "Some of these results are doubtful; see the notes after them.", "values": {"conductivity_W_per_m_K": null}, "structure": {"cell": {"a": 4.817, "c": 17.079}, "sites": [["Sr", "4e", 0, 0, 0.1641], ["Ca", "4c", 0, 0.5, 0], ["Bi", "4e", 0, 0, 0.3653], ["O", "2a", 0, 0, 0]], "relaxed_in": "r²SCAN+rVV10", "starting_structure": "a calculated one, made by putting other elements into a structure from the Materials Project or the Crystallography Open Database and relaxing it with the learned potential PET-OMat"}, "ground_state": {"method": "r²SCAN+rVV10", "program": "dft", "energy_above_hull_meV_per_atom": 0, "magnetic_order": "none"}, "notes_on_the_results": {"notes": ["The conductivity isn't settled, since at 600 K the calculated widths of its phonons are on average 9.0% of their frequencies, and we trust this perturbation theory only up to 8%. Without four-phonon scattering, whose calculated rates are unsure once they are so high, the mean width would be 4.6%. The fitted force constants give no imaginary phonon.", "The solution itself came to 1.45 W/(m K), as a mean over directions. That and the figures below may be far off, and count as no values. In our tests, crystals that were too anharmonic mostly came out at 0.4 to 0.9 times their measured conductivities, but CuI at 4 times. The force constants were fitted to the forces in 98 randomly displaced supercells, with Born charges found by perturbation theory with r²SCAN.", "By direction, the solution came to 1.83 W/(m K) in the plane of a and b, and 0.69 along c.", "The heat capacity is 1.44 MJ/(m³ K). In displacements as large as classical thermal motion's, the cubic forces are 22% of the harmonic ones. The strongest bonds set that figure, which says little of a loosely held atom. Over all the modes, most of which carry little heat, the phonons' widths are on average 9.0% of their frequencies, and would be 4.6% without four-phonon scattering. Four-phonon collisions make 22% of the scattering of those that carry the heat.", "Half of the heat is carried by phonons below 42 cm⁻¹, and nine tenths below 187, in a spectrum that reaches 366. Half is carried by free paths of over 14 nm, in modes that hold 1.3% of the heat capacity. Half is carried by phonons that are faster than 2.2 km/s, and half by those that live longer than 6.8 ps. These medians follow whichever modes still carry the heat, so more scattering can raise them. Those figures are of the mean over directions. In the worst one, half of the heat is carried by modes that hold 0.12% of the heat capacity, and the carriers' velocities have a median component that way of 1.4 km/s, and their lifetimes a median of 12 ps. In the best, those are 1.2%, 1.8 km/s and 5.4 ps.", "By frequency, in steps of 25 cm⁻¹ from zero, the shares of the heat are 26, 34, 13, 3, 3, 3, 5, 4, 2 and 1%, with 5% above 250. By branch, counted from the lowest at each wavevector, the first 6 carry 28, 23, 16, 2, 4 and 1%, and the other 15 together 25%.", "These are the 8 modes with the largest shares of the heat on this mesh of 1,350 wavevectors, each with its number of equivalent wavevectors, its frequency, speed and lifetime, and their joint share: branch 1 at q = (1/15, 0, 0), ×4, 10 cm⁻¹, 2.2 km/s, 140 ps, 4.9%; branch 3 at q = (1/15, 0, 0), ×4, 18 cm⁻¹, 3.9 km/s, 32 ps, 3.6%; branch 2 at q = (0, 0, 1/3), ×2, 13 cm⁻¹, 2.0 km/s, 110 ps, 2.4%; branch 1 at q = (0, 0, 1/3), ×2, 13 cm⁻¹, 2.0 km/s, 110 ps, 2.4%; branch 2 at q = (1/15, 0, 1/3), ×8, 19 cm⁻¹, 2.4 km/s, 22 ps, 2.2%; branch 3 at q = (2/15, 1/15, 1/3), ×16, 45 cm⁻¹, 3.3 km/s, 8.4 ps, 2.1%; branch 3 at q = (1/15, 1/15, 1/3), ×8, 34 cm⁻¹, 3.4 km/s, 11 ps, 1.9%; branch 1 at q = (1/15, 1/15, 0), ×4, 14 cm⁻¹, 2.1 km/s, 58 ps, 1.8%. The modes nearest Γ also stand for the longer waves that the mesh misses, so their shares, and those of the lowest frequencies, depend on the mesh. The four-phonon rates are sampled at random, so the lifetime and share of a mode that is scattered mostly that way can be far off.", "It would be 40% higher without four-phonon scattering, the same with one isotope of each element, and 1% lower by relaxation times, which treat every collision as resisting the flow. Tunnelling between modes gives 11% of it, or 0.15 W/(m K), which is left out of the shares of the heat above. Our own correction for the longest sound waves, which phono3py's mesh samples poorly, gives 9% of the conductivity. In grains of 100 nm, whose walls scatter every phonon, it is 1.15 W/(m K), or 79% as much. That includes 0.15 W/(m K) of tunnelling, which was calculated again with the walls' scattering added to the modes' widths. Of the heat in those grains, tunnelling aside, half is carried below 51 cm⁻¹ and nine tenths below 207, and the lowest three branches carry 59%. With tunnelling, the conductivity within such a grain is 1.49 W/(m K) along a, 1.49 along b and 0.47 along c. Tunnelling isn't calculated again for the mean values without four-phonon scattering and with one isotope of each element, but is held at 0.15 W/(m K).", "By the fitted force constants, the lowest optical mode at Γ is 58 cm⁻¹, moving the atoms mostly perpendicular to c, with 81% of its kinetic energy on Bi and 19% on Sr; and the lowest mode of the waves that double the cell, at the zone-boundary point q = (0, 0, 1), is 30 cm⁻¹, moving the atoms mostly perpendicular to c, with 67% of its kinetic energy on Bi, 19% on Sr and 12% on Ca. Under 40 cm⁻¹ the fit can be off by tens of cm⁻¹, and can hide a weak instability. A mode can be low because its atoms are heavy, so these shares needn't show which atom is held most loosely.", "At 600 K its phonons are strongly damped. Heat then also shifts their frequencies, which is left out, and can change the value by a third or more.", "A separate calculation of its harmonic spectrum, by frozen waves, found no imaginary mode at its own wavevectors."]}, "run_times": {"this_property": ["Drawing of randomly displaced supercells: 1 s on 4 vCPUs (Intel Xeon).", "r²SCAN+rVV10 single point, 62 runs: from 10 s (21 atoms, 16 k-points) to 38 s (35 atoms, 3×3×3 k-mesh) on 16 vCPUs (AMD EPYC), summing to 16 min.", "r²SCAN+rVV10 single point, 40 runs: from 16 s (21 atoms, 12 k-points) to 39 s (28 atoms, 8 k-points) on 4 vCPUs, summing to 17 min.", "r²SCAN DFPT permittivity and Born charges with their ground state (7 atoms, 147 k-points, 1,176-point k-mesh for the density and further k-points of its own for the field's response): 90 s on 16 vCPUs (AMD EPYC).", "phono3py and FourPhonon, phonon Boltzmann transport with three-phonon scattering and randomly sampled four-phonon processes, after a fit of force constants to given forces (7 atoms, 1,350 three-phonon q-points): 2.5 min on 16 vCPUs (AMD EPYC).", "Together these used 6.5 vCPU-hours."]}}